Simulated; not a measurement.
{"formula": "TaC", "space_group": "Fm-3m", "property": "relaxed structure and ground state", "method": {"name": "revPBE+D3", "program": "dft", "in_general": "The crystal is relaxed with density functional theory in a plane-wave PAW code, using revPBE+D3, with spin. That is revPBE, a GGA functional, with the D3(BJ) correction for dispersion forces. DFT starts from a learned potential's guess (PET-MAD or PET-OMat) where that lies near the starting structure, and from the starting structure too where the guess goes far. A few collinear magnetic orders are tried wherever a moment survives, and the relaxation keeps the starting symmetry unless such an order lowers it. All this is at 0 K, for perfectly ordered crystals, without zero-point energy, spin–orbit coupling or a Hubbard U."}, "structure": {"cell": {"a": 4.431}, "sites": [["Ta", "4a", 0, 0, 0], ["C", "4b", 0.5, 0.5, 0.5]], "relaxed_in": "revPBE+D3", "starting_structure": "a measured one from the Crystallography Open Database", "before_relaxation": {"space_group": "Fm-3m", "cell": {"a": 4.454}, "sites": [["Ta", "4a", 0, 0, 0], ["C", "4b", 0.5, 0.5, 0.5]]}}, "values": {"volume_Å3_per_atom": 10.88, "density_g_per_cm3": 14.73, "formation_energy_eV_per_atom": -0.684, "band_gap_eV": 0.0, "magnetic_order": "none"}, "measured": ["Measured at an unlisted temperature: a = 4.454 Å (Wyckoff, Crystal Structures, volume 1, 1963; COD 9008731). The relaxed volume is 1.5% smaller."], "notes_on_the_results": {"notes": ["Relaxed TaC: space group Fm-3m, 2 atoms in the primitive cell, 10.88 Å³ per atom, 14.73 g/cm³", "Neighbours: Ta has 6 C at 2.22 Å and 12 Ta at 3.13 Å [TaC₆ octahedron]. C has 6 Ta at 2.22 Å.", "Formation energy: −0.684 eV per atom, from bcc Ta (space group Im-3m) and graphite (space group P6_3/mmc).", "Magnetism: no moments. No lower state came from starting with parallel spins.", "Band gap (revPBE+D3): none, so it is a metal. The density of states at the Fermi level, averaged over about 0.1 eV, is 0.31 per eV per atom."]}, "run_times": {"this_calculation": ["revPBE+D3 single point, 4 runs (2 atoms): from 1 s (7×7×7 k-mesh, spin-polarised) to 2 s (14×14×14 k-mesh, spin-polarised, light settings) on 4 vCPUs (AMD EPYC), summing to 6 s.", "revPBE+D3 relaxation, 2 runs (2 atoms): 4 s (16×16×16 k-mesh, 5 steps) and 5 s (21×21×21 k-mesh, 4 steps) on 4 vCPUs (AMD EPYC).", "revPBE+D3 single point with band energies (2 atoms, 2,000 k-points, bands at 298 k-points): 2 s on 4 vCPUs (AMD EPYC).", "s-dftd3, D3 dispersion energies at several volumes (2 atoms): 2 s on 4 vCPUs (AMD EPYC).", "Together these used 76 vCPU-seconds."]}}